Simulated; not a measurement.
{"formula": "YPt2AlSi", "space_group": "P4/nmm", "property": "Bader charges", "method": {"name": "r²SCAN, with Bader's analysis of the density", "program": "our DFT code", "known_error": "In our tests on over 100 crystals, our DFT code's and VASP's mean charges of an element differed by 0.01 e in the median, and by about 0.3 e at most, in perchlorates, where our DFT code's match a calculation with all the electrons."}, "notes": ["Sites are numbered by element in the order of the structure's list, and are given only where an element's atoms differ by 0.05 e or more.", "A Bader charge is not an oxidation state: in a salt it's usually smaller, and in an alloy it also counts how the atoms share the space.", "Our own script averages the atoms' charges, and gives any maximum of the density on a bond between two like atoms of a non-metal or metalloid to those atoms.", "Electrons between the atoms, as in an electride, count as an atom's unless the density has a maximum there.", "The values leave out spin–orbit coupling."], "values": {"mean_charges_e": {"Y": 1.83, "Pt": -2.32, "Al": 1.88, "Si": 0.94}, "charges_of_unlike_sites_e": {"Pt1": -1.33, "Pt2": -3.32}, "mean_basin_volumes_Å3": {"Y": 14.9, "Pt": 27.4, "Al": 6.9, "Si": 11.7}}, "structure": {"origin_choice": 2, "cell": {"a": 4.148, "c": 10.272}, "sites": [["Y", "2c", 0.25, 0.25, 0.2465], ["Pt", "2a", 0.75, 0.25, 0], ["Pt", "2c", 0.25, 0.25, 0.6418], ["Al", "2b", 0.75, 0.25, 0.5], ["Si", "2c", 0.25, 0.25, 0.8698]], "relaxed_in": "r²SCAN", "starting_structure": "a calculated one from the Open Quantum Materials Database"}, "ground_state": {"method": "r²SCAN", "program": "our DFT code", "energy_above_hull_meV_per_atom": 4, "magnetic_order": "none"}, "run_times": {"this_property": ["Our DFT code, r²SCAN single point with Bader charges (10 atoms, 486 k-points): 36 s on 4 vCPUs (AMD EPYC)."]}}